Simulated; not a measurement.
{"title": "SiF₄(g) → SiF₃* + F*, at an atom of a step's edge and a top atom bonded to it (bare Si and bare C) on otherwise H-covered 4H-SiC(000-1) with bilayer steps", "sort": "dissociative adsorption", "process": "epitaxy on 4H-SiC from the vapour, or its doping, pretreatment or contamination", "equation": "SiF₄(g) → SiF₃* + F*", "surface": "H-covered 4H-SiC(000-1) with bilayer steps: the face that ends in C, with a strip of the top bilayer, four zigzag chains wide, that runs along ⟨11-20⟩ and repeats every eight. The slab is two atomic layers thinner between the strips. The site is at the edge that ends in atoms with one dangling bond each. At the other edge, a top atom of Si is bonded to the lower terrace, and one of C bears two H. The terraces are far narrower than an off-axis wafer's, and only one of the polytype's two sorts of bilayer is on top. Each dangling bond bears H, except at the reacting site. The site is an atom of a step's edge and a top atom bonded to it (Si and C), which are bare. What it costs to uncover a site isn't counted. In the equation, * marks a group on the surface.", "molecules": ["silicon tetrafluoride"], "series": [{"series": "dissociative adsorption, as the reaction changes (crystal: 4H-SiC; face: (000-1) with bilayer steps; cover of the other sites: H; at an atom of a step's edge and a top atom bonded to it (bare Si and bare C))", "what_changes": "the reaction", "here": "SiF₄(g) → SiF₃* + F*"}, {"series": "dissociative adsorption, as the site changes (reaction: SiF₄(g) → SiF₃* + F*; crystal: 4H-SiC; face: (000-1) with bilayer steps; cover of the other sites: H)", "what_changes": "the site", "here": "at an atom of a step's edge and a top atom bonded to it (bare Si and bare C)"}, {"series": "dissociative adsorption, as the face changes (reaction: SiF₄(g) → SiF₃* + F*; crystal: 4H-SiC; cover of the other sites: H; site: an atom of a step's edge and a top atom bonded to it)", "what_changes": "the face", "here": "(000-1) with bilayer steps, at an atom of a step's edge and a top atom bonded to it (bare Si and bare C)"}], "method": {"slab": "The slab has 6 atomic layers, and was built at the bulk's r²SCAN+rVV10 lattice constants. Its lowest two layers are held, as is the underside's ending of H. The top's reconstruction and cover were chosen, and weren't tested against others. For this record DFT relaxed all but the 96 held atoms of the slab's 230 (Si₈₀C₈₀H₇₀), in a periodic cell of 12.30 by 21.30 Å at 90° (2.62 nm²) that is 25 Å high.", "dft": "Plane-wave PAW DFT in our DFT code, with a cutoff of 570 eV (around which the plane waves fade out), the single k-point (0.25, 0.25), Gaussian smearing of 0.02 eV and a dipole correction. Each gas is one molecule in a box, at the same cutoff. Structures were converged on r²SCAN+rVV10's own forces, to 0.03 eV/Å unless a doubt says otherwise, by our optimiser, in which a learned potential only chooses the next point. Each energy is then a single point with a search for lower electronic states, magnetic ones included. The values in HSE06-D3(BJ), rev-vdW-DF2, RPBE and ωB97M-V are such single points on r²SCAN+rVV10's structures, and not those methods' own minima or saddles. RPBE has no dispersion term, so can put a state that dispersion binds, as it does a large adsorbed molecule, far too high.", "search": "Paths were searched with the potential PET-MAD (PET-MAD-S 1.6, learned from r²SCAN without spin), with D3(BJ) added. From 2 choices of reacting atoms it relaxed 80 poses with the bonds half made, tried to climb from 5 of them to saddles, and drove the bonds from 10 other starts, and found 5 paths, repeats included. The choices were of these sorts: SiF₃ goes to the Si atom and F to the C atom; SiF₃ goes to the C atom and F to the Si atom. One of the lowest paths was then tried in DFT. A lower path, or another reaction altogether, may exist. Any barrier between the gas and the path's start wasn't searched for in DFT.", "zero_point_terms": "They are harmonic, from the vibrations of 15 atoms at and around the reacting bonds, with all the others held. Each is for r²SCAN+rVV10's own states, and needn't suit a method whose value is between others."}, "known_errors": ["This sort of step missed our check against measurements. Against 3 measured activation energies of hydrides' and HCl's sticking on Si(001) and Ge(001), with zero-point terms added and the lowest of our mechanisms for each, r²SCAN+rVV10 was off by 0.33 eV on average (98% of their mean size), and too low in each. On the same structures the error was 0.26 eV (77%) in HSE06-D3(BJ), 0.21 eV (62%) in rev-vdW-DF2, 0.19 eV (57%) in RPBE. An apparent activation energy of sticking is only a rough measure of the saddle's energy from the gas.", "In 94 random steps of this kind, a second search with two to four times the tries found a path more than 0.1 eV lower, or one with no barrier, in 6, where barriers averaged 1.0 eV. Six slower ones hadn't ended, and neither search can find a mechanism that wasn't among its routes.", "On our structures, mostly of non-metals, VASP's single points repeated 133 of r²SCAN+rVV10's barriers to 0.008 eV on average (1% of their mean size), and 159 reaction energies to 0.012 eV (1%). A finer k-mesh moved such values by under 0.01 eV on average (under 1%), and by 0.17 eV at most.", "Energies are electronic ones, extrapolated to no smearing, with no zero-point, thermal or entropy terms and no spin–orbit coupling. They hold for this slab and coverage, and the slab's size wasn't varied for this case."], "reacting_bonds": {"site_and_mechanism": "SiF₃ goes to the C atom and F to the Si atom", "bonds_to_form": ["Si231–C2", "F232–Si19"], "bonds_to_break": ["Si231–F232"]}, "outcome": "No barrier was found along this path. DFT followed it downhill to the reacted state. It starts 0.35 eV below the reactants apart, with the gas's nearest atom 2.9 Å from one of the surface's.", "values": [{"quantity": "barrier from the path's start to its end", "definition": "No saddle was found, in r²SCAN+rVV10. The other methods didn't test that.", "eV": {"r²SCAN+rVV10": 0.0}}, {"quantity": "reaction energy", "definition": "The energy of the path's end less that of the reactants apart. It's negative where the step releases energy. The product is the minimum in which this path ends, and may not be the lowest.", "eV": {"r²SCAN+rVV10": -3.53, "HSE06-D3(BJ)": -3.61, "rev-vdW-DF2": -3.29, "RPBE": -2.53, "ωB97M-V": -3.65}, "agreement": "The slab's 4 methods with dispersion agree on the sign, and span 0.36 eV, or 10% of r²SCAN+rVV10's value. RPBE, without dispersion, has the same sign as r²SCAN+rVV10.", "zero_point_term_to_add_eV": {"r²SCAN+rVV10": 0.05}}], "states": {"about": "All of these are r²SCAN+rVV10's, unless a key names another method. An atom's number is its place in the cell, and a bonded neighbour is any atom within about 1.3 times the sum of the covalent radii, which at a saddle can be a mere contact. Energies count from the surface before the step, with any arriving gas far away. Stiff vibrations are the harmonic ones above 1300 cm⁻¹, of the atoms around the reacting bonds alone. A slab's gap and edges are those of the whole thin slab at its k-points, surface states and underside included, so they aren't the material's own. Those points omit Γ, so they can overstate even the slab's gap, and serve only to compare states. Where a molecule has no bound empty level, its LUMO is a state of its box. The dipole is the whole cell's, and is positive where its positive end is on top.", "in_order": [{"state": "the surface before the step", "is": "a minimum", "stiff_vibrations_per_cm": [2124, 3046], "bonded_neighbours_Å": {"C2": "Si19 1.74, Si18 1.82, Si22 1.85", "Si19": "C2 1.74, C3 1.83, C47 1.83"}, "bader_charges_e": {"C2": -2.78, "Si19": 2.72}, "gap_eV": {"r²SCAN+rVV10": 2.13, "HSE06-D3(BJ)": 2.8}, "band_edges_from_the_vacuum_eV": {"r²SCAN+rVV10": {"highest_filled": -4.41, "lowest_empty": -2.27}, "HSE06-D3(BJ)": {"highest_filled": -4.8, "lowest_empty": -2.0}}, "dipole_e_Å": 2.28}, {"state": "the arriving gas", "is": "a molecule of SiF₄", "lengths_Å": {"Si231–F232": 1.56}, "bonded_neighbours_Å": {"Si231": "F235 1.56, F234 1.56, F233 1.56, F232 1.56", "F232": "Si231 1.56"}, "bader_charges_e": {"Si231": 3.4, "F232": -0.85}, "homo_lumo_gap_eV": {"r²SCAN+rVV10": 10.54, "HSE06-D3(BJ)": 11.55}}, {"state": "the path's start", "is": "no minimum, but the point from which DFT's free relaxation began, as the potential's search placed it", "energy_eV": -0.35, "lengths_Å": {"Si231–C2": 3.56, "F232–Si19": 3.79, "Si231–F232": 1.56}}, {"state": "the path's end", "is": "a minimum", "energy_eV": -3.53, "lengths_Å": {"Si231–C2": 1.81, "F232–Si19": 1.62, "Si231–F232": 3.33}, "stiff_vibrations_per_cm": [2169, 3034], "bonded_neighbours_Å": {"C2": "Si231 1.81, Si19 1.88, Si18 1.90, Si22 1.92", "Si19": "F232 1.62, C3 1.84, C47 1.86, C2 1.88", "Si231": "F233 1.58, F234 1.59, F235 1.59, C2 1.81", "F232": "Si19 1.62"}, "bader_charges_e": {"C2": -2.92, "Si19": 3.04, "Si231": 3.26, "F232": -0.89, "sum over the atoms from the gas": -0.23}, "gap_eV": {"r²SCAN+rVV10": 3.29, "HSE06-D3(BJ)": 3.9}, "dipole_e_Å": 1.93}]}, "structures": {"about": "Positions in Å of the reacting groups and the atoms that hold them, with the vacuum along +z. The slab is periodic in its plane, so two bonded atoms may be printed a cell apart. The minima and saddles are r²SCAN+rVV10's.", "the path's start": "C2 4.60 9.72 13.18; C3 7.69 9.72 13.13; Si18 3.11 8.88 12.54; Si19 6.09 9.19 12.43; Si22 4.61 11.48 12.58; C47 6.16 8.87 10.63; Si231 4.90 9.15 16.68; F232 5.38 7.88 15.92; F233 5.08 8.86 18.22; F234 5.77 10.39 16.34; F235 3.38 9.43 16.44", "the path's end": "C2 4.62 9.73 13.18; C3 7.69 9.73 13.11; Si18 3.06 8.86 12.51; Si19 6.16 8.90 12.50; Si22 4.61 11.53 12.53; C47 6.15 8.88 10.64; Si231 4.60 9.66 14.99; F232 6.14 7.40 13.10; F233 4.56 8.19 15.56; F234 5.86 10.35 15.67; F235 3.36 10.40 15.64"}, "run_times": ["relaxations with the learned potential PET-MAD and D3(BJ) (230 atoms): 66 s on 8 vCPUs (AMD EPYC).", "search for the step's paths with the learned potential PET-MAD and D3(BJ) (235 atoms): 5,351 s on 16 vCPUs (AMD EPYC).", "r²SCAN+rVV10 relaxation in our DFT code, with the learned potential PET-MAD choosing the steps, 4 runs (230 to 235 atoms): 107 to 2,185 s each on 16 vCPUs (AMD EPYC, AMD EPYC 9755, Intel Xeon).", "r²SCAN+rVV10 single point in our DFT code, with a search for lower electronic states, 6 runs (230 to 235 atoms): 185 to 454 s each on 16 vCPUs (AMD EPYC, AMD EPYC 9755, Intel Xeon).", "r²SCAN+rVV10 relaxation of a molecule in our DFT code, with the learned potential PET-MAD choosing the steps (5 atoms): 40 s on 8 vCPUs (Intel Xeon).", "r²SCAN+rVV10 single point of a molecule in our DFT code, with a search for lower electronic states (5 atoms): 40 s on 8 vCPUs (Intel Xeon).", "r²SCAN+rVV10 search for saddles and their ends in our DFT code, with the learned potential PET-MAD choosing the steps (235 atoms): 1,367 s on 16 vCPUs (Intel Xeon).", "rev-vdW-DF2 single point of a molecule in our DFT code, with a search for lower electronic states (5 atoms): 17 s on 8 vCPUs (Intel Xeon).", "RPBE single point of a molecule in our DFT code, with a search for lower electronic states (5 atoms): 15 s on 8 vCPUs (AMD EPYC 9755).", "HSE06-D3(BJ) single point of a molecule in our DFT code, with a search for lower electronic states (5 atoms): 32 s on 8 vCPUs (AMD EPYC 9755).", "ωB97M-V single point of a molecule in our DFT code, with a search for lower electronic states (5 atoms): 100 s on 8 vCPUs (AMD EPYC 9755).", "rev-vdW-DF2 single point in our DFT code, with a search for lower electronic states (230 atoms): 157 s on 16 vCPUs (AMD EPYC).", "RPBE single point in our DFT code, with a search for lower electronic states (230 atoms): 220 s on 16 vCPUs (AMD EPYC 9755).", "HSE06-D3(BJ) single point in our DFT code, with a search for lower electronic states (230 atoms): 1,371 s on 16 vCPUs (AMD EPYC).", "a run of our DFT code that needed more memory, 2 runs (230 to 235 atoms): 748 to 1,053 s each on 16 vCPUs (AMD EPYC, Intel Xeon).", "ωB97M-V single point in our DFT code, with a search for lower electronic states (230 atoms): 3,195 s on 32 vCPUs (Intel Xeon).", "rev-vdW-DF2 single points on 2 structures in our DFT code, with a search for lower electronic states (235 atoms): 317 s on 16 vCPUs (AMD EPYC).", "RPBE single points on 2 structures in our DFT code, with a search for lower electronic states (235 atoms): 292 s on 16 vCPUs (Intel Xeon).", "HSE06-D3(BJ) single points on 2 structures in our DFT code, with a search for lower electronic states (235 atoms): 2,107 s on 16 vCPUs (AMD EPYC).", "ωB97M-V single points on 2 structures in our DFT code, with a search for lower electronic states (235 atoms): 5,384 s on 32 vCPUs (Intel Xeon).", "r²SCAN+rVV10 force constants by finite differences in our DFT code, 3 runs (230 to 235 atoms): 2,534 to 3,921 s each on 16 vCPUs (AMD EPYC, AMD EPYC 9755).", "r²SCAN+rVV10 force constants by finite differences in our DFT code (5 atoms): 202 s on 8 vCPUs (AMD EPYC 9755)."]}